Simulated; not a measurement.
{"formula": "Co14NiIr", "space_group": "P4/mmm", "property": "Bader charges", "method": {"name": "r²SCAN, with Bader's analysis of the density", "program": "our DFT code", "known_error": "In our tests on over 100 crystals, our DFT code's and VASP's mean charges of an element differed by 0.01 e in the median, and by about 0.3 e at most, in perchlorates, where our DFT code's match a calculation with all the electrons."}, "notes": ["Sites are numbered by element in the order of the structure's list, and are given only where an element's atoms differ by 0.05 e or more.", "A Bader charge is not an oxidation state: in a salt it's usually smaller, and in an alloy it also counts how the atoms share the space.", "Our own script averages the atoms' charges, and gives any maximum of the density on a bond between two like atoms of a non-metal or metalloid to those atoms.", "Electrons between the atoms, as in an electride, count as an atom's unless the density has a maximum there.", "The values leave out spin–orbit coupling.", "The remaining notes are on the crystal's structure and ground state.", "r²SCAN puts the magnetic metals Cr, Fe and Co too low in energy beside many of their compounds, so one that has been made can seem unstable, most of all where that element is among its competing phases.", "The magnetic orders were compared without spin–orbit coupling, which is strong on Ir, and can change which is lowest.", "r²SCAN can give a metal moments that are too large, or that the real one lacks, and can choose the wrong order."], "structure": {"cell": {"a": 5.011, "c": 7.089}, "sites": [["Co", "1a", 0, 0, 0], ["Co", "1c", 0.5, 0.5, 0], ["Co", "2e", 0, 0.5, 0.5], ["Co", "2f", 0, 0.5, 0], ["Co", "8r", 0.2464, 0.2464, 0.2447], ["Ni", "1b", 0, 0, 0.5], ["Ir", "1d", 0.5, 0.5, 0.5]], "relaxed_in": "r²SCAN", "starting_structure": "a calculated one from the Alexandria database"}, "values": {"mean_charges_e": {"Co": 0.08, "Ni": -0.17, "Ir": -0.89}, "charges_of_unlike_sites_e": {"Co1": -0.03, "Co2": 0.0, "Co3": 0.18, "Co4": 0.01, "Co5": 0.09}, "mean_basin_volumes_Å3": {"Co": 10.7, "Ni": 11.3, "Ir": 16.6}}, "ground_state": {"method": "r²SCAN", "program": "our DFT code", "energy_above_hull_meV_per_atom": 16, "magnetic_order": "ferromagnetic"}, "run_times": {"this_property": ["Our DFT code, r²SCAN single point with Bader charges (16 atoms, 1,210 k-points, spin-polarised): 3.8 min on 16 vCPUs (Intel Xeon)."]}}